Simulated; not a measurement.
{"formula": "CoFe3V2(PO4)6", "space_group": "P1", "property": "band gap and magnetic moments under pressure", "method": {"name": "r²SCAN+U (U = 2.3 eV on Co, 2.5 eV on Fe and 1 eV on V), from cells of slightly less and more volume with the shape and atoms relaxed, at 0 K", "program": "dft", "known_error": "In our tests of r²SCAN on nine mostly stiff crystals without moments, the gap's dE/d ln V was on average 1.0 eV from the measured one and its dE/dP 7 meV per GPa, though a soft crystal's error per GPa can be many times that, and those tests say nothing of a magnet's slopes."}, "notes": ["The remaining notes are on the crystal's structure and ground state.", "In our tests on oxides, the gap in r²SCAN with a U missed measured ones by 0.5 eV on average, and was about as often too wide as too narrow.", "r²SCAN+U can choose the wrong magnetic order, or give one to a crystal that really has none.", "With a U, an order of the d orbitals can distort a crystal far more than it really does."], "caution": "The crystal's structure or ground state is in some doubt; see the notes after the results.", "values": {"gap_slope_with_pressure_meV_per_GPa": null, "gap_slope_with_log_volume_eV": null, "least_direct_gap_slope_with_log_volume_eV": null, "log_moment_slope_with_log_volume": null, "hydrostatic_bulk_modulus_GPa": null}, "structure": {"cell": {"a": 8.272, "b": 8.294, "c": 8.388, "alpha": 61.8, "beta": 61.87, "gamma": 62.32}, "sites": [["Co", "1a", 0, 0, 0], ["Fe", "1a", 0.2907, 0.2926, 0.2952], ["Fe", "1a", 0.5018, 0.5007, 0.4992], ["Fe", "1a", 0.7916, 0.7933, 0.7954], ["V", "1a", 0.1444, 0.1466, 0.1466], ["V", "1a", 0.6469, 0.647, 0.6477], ["P", "1a", 0.0984, 0.695, 0.3968], ["P", "1a", 0.1944, 0.6006, 0.8971], ["P", "1a", 0.3944, 0.0968, 0.6955], ["P", "1a", 0.5985, 0.8978, 0.1949], ["P", "1a", 0.6957, 0.3973, 0.0991], ["P", "1a", 0.8969, 0.1961, 0.6004], ["O", "1a", 0.0409, 0.6452, 0.8203], ["O", "1a", 0.0509, 0.2095, 0.3985], ["O", "1a", 0.0854, 0.8981, 0.2423], ["O", "1a", 0.1408, 0.54, 0.3236], ["O", "1a", 0.1531, 0.754, 0.9725], ["O", "1a", 0.2056, 0.3968, 0.0512], ["O", "1a", 0.2384, 0.0818, 0.8963], ["O", "1a", 0.2535, 0.652, 0.4711], ["O", "1a", 0.3248, 0.1383, 0.5387], ["O", "1a", 0.3946, 0.0514, 0.2073], ["O", "1a", 0.3989, 0.5873, 0.7429], ["O", "1a", 0.4676, 0.254, 0.6537], ["O", "1a", 0.5397, 0.322, 0.142], ["O", "1a", 0.5496, 0.8936, 0.711], ["O", "1a", 0.5848, 0.7434, 0.3958], ["O", "1a", 0.6443, 0.824, 0.0402], ["O", "1a", 0.6526, 0.469, 0.2548], ["O", "1a", 0.7096, 0.5525, 0.8984], ["O", "1a", 0.7426, 0.4003, 0.5848], ["O", "1a", 0.7551, 0.9738, 0.153], ["O", "1a", 0.8193, 0.0418, 0.6439], ["O", "1a", 0.8943, 0.708, 0.5516], ["O", "1a", 0.8995, 0.2433, 0.0843], ["O", "1a", 0.9692, 0.1559, 0.7549]], "relaxed_in": "r²SCAN+U (U = 2.3 eV on Co, 2.5 eV on Fe and 1 eV on V)", "starting_structure": "a calculated one from the Alexandria database"}, "ground_state": {"method": "r²SCAN+U", "program": "dft", "energy_above_hull_meV_per_atom": 69, "band_gap_eV": 1.23, "magnetic_order": "ferrimagnetic", "kind_of_order_is_decided_in_this_method": false}, "notes_on_the_results": {"notes": ["Under pressure the cell has a strain that costs next to nothing, so no slope is given.", "The remaining notes are on the crystal's structure and ground state.", "The crystal's relaxation began in space group R3 with 36 atoms in the primitive cell, and didn't keep that symmetry.", "The magnetic order is undecided, since the lowest states are too close to rank with confidence."]}, "run_times": {"this_property": ["r²SCAN+U relaxation in a fixed cell, 7 runs (36 atoms, 5×5×5 k-mesh, spin-polarised): from 6.5 min (6 steps) to 46 min (16 steps) on 16 vCPUs, summing to 1.9 h."]}}